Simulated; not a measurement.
{"series": "On SnF₄(001), TiCl₄ hands one Cl after another to one Sn atom", "what_changes": "the number that the atom has already", "about": "These values are gathered from the members' own records, and the series may have further members that aren't given here. A pair of members is compared in the methods that have both. The methods disagree on it if two put it in opposite orders, each by more than any stated margin, and it's otherwise too close to tell if one is within that margin. Signs are counted likewise. A percentage is null where the mean size is within the margin. Agreement between methods doesn't show that they're right.", "quantities": [{"quantity": "the barrier from the lowest earlier minimum on the surface to the saddle, in eV", "methods_and_checks": ["A model of a step in thermal atomic layer etching. Materials and reagents are varied systematically, so this pair needn't be a known or workable etch. A star marks what is bound to the surface. Each gas is the one written molecule, though some would condense or form dimers, as those of Al and Ga do strongly. Plane-wave PAW DFT on slabs in the DFT code, with no zero-point terms. A learned potential proposed the structures, r²SCAN+rVV10 converged them, and any other method is a single point on those. This sort missed our check against the temperatures at which chlorosilanes begin to exchange Cl for F on fluoride powders, which tests only an order. Over 14 cases, the path's highest point over the free reagent in r²SCAN+rVV10 put 16 of 22 like pairs (73%) in the measured order, where the mark was 75% and chance gives 50%. No other reagent or sort of surface was tested. Si(CH₃)₄, which doesn't react, lay above SiCl₄ on 5 of the 5 fluorides that have both values, where the mark was 5 of 6. No single step's measured barrier was found. RPBE has no dispersion term, so can put a state that dispersion binds, as it does a large adsorbed molecule, far too high. The methods' agreement is therefore also counted without it. A search with twice the effort and another seed led DFT to a highest saddle or a product over 0.1 eV lower in 8 of 28 repeated cases (by up to 1.19 eV), and to another sort of outcome in 3. On bare oxides alone, it found a lower one in 4 of 7. "], "members": [{"member": "0", "note": "F* + TiCl₄ → Cl* + TiFCl₃. Ti goes to a terminal F of the same Sn atom.", "r²SCAN+rVV10": 0.3, "HSE06-D3(BJ)": 0.36, "rev-vdW-DF2": 0.27, "RPBE": 0.41, "ωB97M-V": 0.34}, {"member": "1", "note": "F* + TiCl₄ → Cl* + TiFCl₃. Ti goes to a terminal F that isn't bonded to that Sn atom. In r²SCAN+rVV10 this path's own products lie 1.2 eV above the saddle. Its path ends far above the lowest product."}, {"member": "2", "note": "F* + TiCl₄ → Cl* + TiFCl₃. Ti goes to a bridging F of the same Sn atom. No path was converged up to one of its minima, so a higher saddle may lie there. In r²SCAN+rVV10 another proposed path, which wasn't followed, has a saddle 0.4 eV lower. The forms with several ligands are from one search alone. Its starting surface lies 0.1 eV above its lowest form. Its starting surface may be metastable. Its own record lists a doubt.", "r²SCAN+rVV10": 0.89, "HSE06-D3(BJ)": 0.92, "rev-vdW-DF2": 0.6, "RPBE": 0.59, "ωB97M-V": 0.93}], "agreement": {"margin": 0.03, "all methods but RPBE": {"on_each_member's_sign": {"agree": 2, "disagree": 0}, "on_each_pair's_order": {"agree": 1, "disagree": 0}}, "all methods": {"on_each_member's_sign": {"agree": 2, "disagree": 0}, "on_each_pair's_order": {"agree": 1, "disagree": 0}}, "HSE06-D3(BJ) against r²SCAN+rVV10": {"on_each_member's_sign": {"agree": 2, "disagree": 0}, "on_each_pair's_order": {"agree": 1, "disagree": 0}, "mean_difference": 0.045, "mean_absolute_difference_as_percent_of_the_mean_size": 7.6, "mean_absolute_difference_in_changes_between_members_as_percent_of_their_mean_size": 5.1}, "rev-vdW-DF2 against r²SCAN+rVV10": {"on_each_member's_sign": {"agree": 2, "disagree": 0}, "on_each_pair's_order": {"agree": 1, "disagree": 0}, "mean_difference": -0.16, "mean_absolute_difference_as_percent_of_the_mean_size": 26.9, "mean_absolute_difference_in_changes_between_members_as_percent_of_their_mean_size": 44.1}, "ωB97M-V against r²SCAN+rVV10": {"on_each_member's_sign": {"agree": 2, "disagree": 0}, "on_each_pair's_order": {"agree": 1, "disagree": 0}, "mean_difference": 0.04, "mean_absolute_difference_as_percent_of_the_mean_size": 6.7, "mean_absolute_difference_in_changes_between_members_as_percent_of_their_mean_size": 0.0}, "RPBE against r²SCAN+rVV10": {"on_each_member's_sign": {"agree": 2, "disagree": 0}, "on_each_pair's_order": {"agree": 1, "disagree": 0}, "mean_difference": -0.095, "mean_absolute_difference_as_percent_of_the_mean_size": 34.5, "mean_absolute_difference_in_changes_between_members_as_percent_of_their_mean_size": 69.5}}}, {"quantity": "the largest rise on the whole way from the reactants to the products, any desorption included, in eV", "methods_and_checks": ["A model of a step in thermal atomic layer etching. Materials and reagents are varied systematically, so this pair needn't be a known or workable etch. A star marks what is bound to the surface. Each gas is the one written molecule, though some would condense or form dimers, as those of Al and Ga do strongly. Plane-wave PAW DFT on slabs in the DFT code, with no zero-point terms. A learned potential proposed the structures, r²SCAN+rVV10 converged them, and any other method is a single point on those. This sort missed our check against the temperatures at which chlorosilanes begin to exchange Cl for F on fluoride powders, which tests only an order. Over 14 cases, the path's highest point over the free reagent in r²SCAN+rVV10 put 16 of 22 like pairs (73%) in the measured order, where the mark was 75% and chance gives 50%. No other reagent or sort of surface was tested. Si(CH₃)₄, which doesn't react, lay above SiCl₄ on 5 of the 5 fluorides that have both values, where the mark was 5 of 6. No single step's measured barrier was found. RPBE has no dispersion term, so can put a state that dispersion binds, as it does a large adsorbed molecule, far too high. The methods' agreement is therefore also counted without it. A search with twice the effort and another seed led DFT to a highest saddle or a product over 0.1 eV lower in 8 of 28 repeated cases (by up to 1.19 eV), and to another sort of outcome in 3. On bare oxides alone, it found a lower one in 4 of 7. "], "members": [{"member": "0", "note": "F* + TiCl₄ → Cl* + TiFCl₃. Ti goes to a terminal F of the same Sn atom.", "r²SCAN+rVV10": 0.6, "HSE06-D3(BJ)": 0.51, "rev-vdW-DF2": 0.36, "RPBE": 1.01, "ωB97M-V": 0.56}, {"member": "1", "note": "F* + TiCl₄ → Cl* + TiFCl₃. Ti goes to a terminal F that isn't bonded to that Sn atom. In r²SCAN+rVV10 this path's own products lie 1.2 eV above the saddle. Its path ends far above the lowest product."}, {"member": "2", "note": "F* + TiCl₄ → Cl* + TiFCl₃. Ti goes to a bridging F of the same Sn atom. No path was converged up to one of its minima, so a higher saddle may lie there. In r²SCAN+rVV10 another proposed path, which wasn't followed, has a saddle 0.4 eV lower. The forms with several ligands are from one search alone. Its starting surface lies 0.1 eV above its lowest form. Its starting surface may be metastable. Its own record lists a doubt.", "r²SCAN+rVV10": 0.89, "HSE06-D3(BJ)": 0.92, "rev-vdW-DF2": 0.6, "RPBE": 0.98, "ωB97M-V": 0.93}], "agreement": {"margin": 0.03, "all methods but RPBE": {"on_each_member's_sign": {"agree": 2, "disagree": 0}, "on_each_pair's_order": {"agree": 1, "disagree": 0}}, "all methods": {"on_each_member's_sign": {"agree": 2, "disagree": 0}, "on_each_pair's_order": {"agree": 0, "disagree": 0, "too_close_to_tell": 1}}, "HSE06-D3(BJ) against r²SCAN+rVV10": {"on_each_member's_sign": {"agree": 2, "disagree": 0}, "on_each_pair's_order": {"agree": 1, "disagree": 0}, "mean_difference": -0.03, "mean_absolute_difference_as_percent_of_the_mean_size": 8.1, "mean_absolute_difference_in_changes_between_members_as_percent_of_their_mean_size": 41.4}, "rev-vdW-DF2 against r²SCAN+rVV10": {"on_each_member's_sign": {"agree": 2, "disagree": 0}, "on_each_pair's_order": {"agree": 1, "disagree": 0}, "mean_difference": -0.265, "mean_absolute_difference_as_percent_of_the_mean_size": 35.6, "mean_absolute_difference_in_changes_between_members_as_percent_of_their_mean_size": 17.2}, "ωB97M-V against r²SCAN+rVV10": {"on_each_member's_sign": {"agree": 2, "disagree": 0}, "on_each_pair's_order": {"agree": 1, "disagree": 0}, "mean_difference": 0.0, "mean_absolute_difference_as_percent_of_the_mean_size": 5.4, "mean_absolute_difference_in_changes_between_members_as_percent_of_their_mean_size": 27.6}, "RPBE against r²SCAN+rVV10": {"on_each_member's_sign": {"agree": 2, "disagree": 0}, "on_each_pair's_order": {"agree": 0, "disagree": 0, "too_close_to_tell": 1}, "mean_difference": 0.25, "mean_absolute_difference_as_percent_of_the_mean_size": 33.6, "mean_absolute_difference_in_changes_between_members_as_percent_of_their_mean_size": 110.3}}}, {"quantity": "the saddle's energy from the gas, in eV", "methods_and_checks": ["A model of a step in thermal atomic layer etching. Materials and reagents are varied systematically, so this pair needn't be a known or workable etch. A star marks what is bound to the surface. Each gas is the one written molecule, though some would condense or form dimers, as those of Al and Ga do strongly. Plane-wave PAW DFT on slabs in the DFT code, with no zero-point terms. A learned potential proposed the structures, r²SCAN+rVV10 converged them, and any other method is a single point on those. This sort missed our check against the temperatures at which chlorosilanes begin to exchange Cl for F on fluoride powders, which tests only an order. Over 14 cases, the path's highest point over the free reagent in r²SCAN+rVV10 put 16 of 22 like pairs (73%) in the measured order, where the mark was 75% and chance gives 50%. No other reagent or sort of surface was tested. Si(CH₃)₄, which doesn't react, lay above SiCl₄ on 5 of the 5 fluorides that have both values, where the mark was 5 of 6. No single step's measured barrier was found. RPBE has no dispersion term, so can put a state that dispersion binds, as it does a large adsorbed molecule, far too high. The methods' agreement is therefore also counted without it. A search with twice the effort and another seed led DFT to a highest saddle or a product over 0.1 eV lower in 8 of 28 repeated cases (by up to 1.19 eV), and to another sort of outcome in 3. On bare oxides alone, it found a lower one in 4 of 7. "], "members": [{"member": "0", "note": "F* + TiCl₄ → Cl* + TiFCl₃. Ti goes to a terminal F of the same Sn atom.", "r²SCAN+rVV10": -0.16, "HSE06-D3(BJ)": -0.04, "rev-vdW-DF2": 0.02, "RPBE": 1.01, "ωB97M-V": -0.1}, {"member": "1", "note": "F* + TiCl₄ → Cl* + TiFCl₃. Ti goes to a terminal F that isn't bonded to that Sn atom. In r²SCAN+rVV10 this path's own products lie 1.2 eV above the saddle. Its path ends far above the lowest product."}, {"member": "2", "note": "F* + TiCl₄ → Cl* + TiFCl₃. Ti goes to a bridging F of the same Sn atom. No path was converged up to one of its minima, so a higher saddle may lie there. In r²SCAN+rVV10 another proposed path, which wasn't followed, has a saddle 0.4 eV lower. The forms with several ligands are from one search alone. Its starting surface lies 0.1 eV above its lowest form. Its starting surface may be metastable. Its own record lists a doubt.", "r²SCAN+rVV10": 0.46, "HSE06-D3(BJ)": 0.48, "rev-vdW-DF2": 0.27, "RPBE": 0.98, "ωB97M-V": 0.5}], "agreement": {"margin": 0.03, "all methods but RPBE": {"on_each_member's_sign": {"agree": 1, "disagree": 0, "too_close_to_tell": 1}, "on_each_pair's_order": {"agree": 1, "disagree": 0}}, "all methods": {"on_each_member's_sign": {"agree": 1, "disagree": 1}, "on_each_pair's_order": {"agree": 0, "disagree": 0, "too_close_to_tell": 1}}, "HSE06-D3(BJ) against r²SCAN+rVV10": {"on_each_member's_sign": {"agree": 2, "disagree": 0}, "on_each_pair's_order": {"agree": 1, "disagree": 0}, "mean_difference": 0.07, "mean_absolute_difference_as_percent_of_the_mean_size": 22.6, "mean_absolute_difference_in_changes_between_members_as_percent_of_their_mean_size": 16.1}, "rev-vdW-DF2 against r²SCAN+rVV10": {"on_each_member's_sign": {"agree": 1, "disagree": 0, "too_close_to_tell": 1}, "on_each_pair's_order": {"agree": 1, "disagree": 0}, "mean_difference": -0.005, "mean_absolute_difference_as_percent_of_the_mean_size": 59.7, "mean_absolute_difference_in_changes_between_members_as_percent_of_their_mean_size": 59.7}, "ωB97M-V against r²SCAN+rVV10": {"on_each_member's_sign": {"agree": 2, "disagree": 0}, "on_each_pair's_order": {"agree": 1, "disagree": 0}, "mean_difference": 0.05, "mean_absolute_difference_as_percent_of_the_mean_size": 16.1, "mean_absolute_difference_in_changes_between_members_as_percent_of_their_mean_size": 3.2}, "RPBE against r²SCAN+rVV10": {"on_each_member's_sign": {"agree": 1, "disagree": 1}, "on_each_pair's_order": {"agree": 0, "disagree": 0, "too_close_to_tell": 1}, "mean_difference": 0.845, "mean_absolute_difference_as_percent_of_the_mean_size": 272.6, "mean_absolute_difference_in_changes_between_members_as_percent_of_their_mean_size": 104.8}}}, {"quantity": "the adsorption energy, in eV", "methods_and_checks": ["A model of a step in thermal atomic layer etching. Materials and reagents are varied systematically, so this pair needn't be a known or workable etch. A star marks what is bound to the surface. Each gas is the one written molecule, though some would condense or form dimers, as those of Al and Ga do strongly. Plane-wave PAW DFT on slabs in the DFT code, with no zero-point terms. A learned potential proposed the structures, r²SCAN+rVV10 converged them, and any other method is a single point on those. This sort missed our check against the temperatures at which chlorosilanes begin to exchange Cl for F on fluoride powders, which tests only an order. Over 14 cases, the path's highest point over the free reagent in r²SCAN+rVV10 put 16 of 22 like pairs (73%) in the measured order, where the mark was 75% and chance gives 50%. No other reagent or sort of surface was tested. Si(CH₃)₄, which doesn't react, lay above SiCl₄ on 5 of the 5 fluorides that have both values, where the mark was 5 of 6. No single step's measured barrier was found. RPBE has no dispersion term, so can put a state that dispersion binds, as it does a large adsorbed molecule, far too high. The methods' agreement is therefore also counted without it. A search with twice the effort and another seed led DFT to a highest saddle or a product over 0.1 eV lower in 8 of 28 repeated cases (by up to 1.19 eV), and to another sort of outcome in 3. On bare oxides alone, it found a lower one in 4 of 7. "], "members": [{"member": "0", "note": "F* + TiCl₄ → Cl* + TiFCl₃.", "r²SCAN+rVV10": -0.46, "HSE06-D3(BJ)": -0.4, "rev-vdW-DF2": -0.25, "RPBE": 0.6, "ωB97M-V": -0.45}, {"member": "1", "note": "F* + TiCl₄ → Cl* + TiFCl₃. Its own record lists a doubt.", "r²SCAN+rVV10": -0.42, "HSE06-D3(BJ)": -0.39, "rev-vdW-DF2": -0.24, "RPBE": 0.58, "ωB97M-V": -0.42}, {"member": "2", "note": "F* + TiCl₄ → Cl* + TiFCl₃. The forms with several ligands are from one search alone. Its starting surface lies 0.1 eV above its lowest form. Its starting surface may be metastable. Its own record lists a doubt.", "r²SCAN+rVV10": -0.43, "HSE06-D3(BJ)": -0.44, "rev-vdW-DF2": -0.33, "RPBE": 0.39, "ωB97M-V": -0.43}], "agreement": {"margin": 0.03, "all methods but RPBE": {"on_each_member's_sign": {"agree": 3, "disagree": 0}, "on_each_pair's_order": {"agree": 0, "disagree": 0, "too_close_to_tell": 3}}, "all methods": {"on_each_member's_sign": {"agree": 0, "disagree": 3}, "on_each_pair's_order": {"agree": 0, "disagree": 0, "too_close_to_tell": 3}}, "HSE06-D3(BJ) against r²SCAN+rVV10": {"on_each_member's_sign": {"agree": 3, "disagree": 0}, "on_each_pair's_order": {"agree": 0, "disagree": 0, "too_close_to_tell": 3}, "mean_difference": 0.0267, "mean_absolute_difference_as_percent_of_the_mean_size": 7.6, "mean_absolute_difference_in_changes_between_members_as_percent_of_their_mean_size": null}, "rev-vdW-DF2 against r²SCAN+rVV10": {"on_each_member's_sign": {"agree": 3, "disagree": 0}, "on_each_pair's_order": {"agree": 0, "disagree": 0, "too_close_to_tell": 3}, "mean_difference": 0.163, "mean_absolute_difference_as_percent_of_the_mean_size": 37.4, "mean_absolute_difference_in_changes_between_members_as_percent_of_their_mean_size": null}, "ωB97M-V against r²SCAN+rVV10": {"on_each_member's_sign": {"agree": 3, "disagree": 0}, "on_each_pair's_order": {"agree": 0, "disagree": 0, "too_close_to_tell": 3}, "mean_difference": 0.00333, "mean_absolute_difference_as_percent_of_the_mean_size": 0.8, "mean_absolute_difference_in_changes_between_members_as_percent_of_their_mean_size": null}, "RPBE against r²SCAN+rVV10": {"on_each_member's_sign": {"agree": 0, "disagree": 3}, "on_each_pair's_order": {"agree": 0, "disagree": 0, "too_close_to_tell": 3}, "mean_difference": 0.96, "mean_absolute_difference_as_percent_of_the_mean_size": 219.8, "mean_absolute_difference_in_changes_between_members_as_percent_of_their_mean_size": null}}}, {"quantity": "the reaction energy, in eV", "methods_and_checks": ["A model of a step in thermal atomic layer etching. Materials and reagents are varied systematically, so this pair needn't be a known or workable etch. A star marks what is bound to the surface. Each gas is the one written molecule, though some would condense or form dimers, as those of Al and Ga do strongly. Plane-wave PAW DFT on slabs in the DFT code, with no zero-point terms. A learned potential proposed the structures, r²SCAN+rVV10 converged them, and any other method is a single point on those. This sort missed our check against the temperatures at which chlorosilanes begin to exchange Cl for F on fluoride powders, which tests only an order. Over 14 cases, the path's highest point over the free reagent in r²SCAN+rVV10 put 16 of 22 like pairs (73%) in the measured order, where the mark was 75% and chance gives 50%. No other reagent or sort of surface was tested. Si(CH₃)₄, which doesn't react, lay above SiCl₄ on 5 of the 5 fluorides that have both values, where the mark was 5 of 6. No single step's measured barrier was found. RPBE has no dispersion term, so can put a state that dispersion binds, as it does a large adsorbed molecule, far too high. The methods' agreement is therefore also counted without it. A search with twice the effort and another seed led DFT to a highest saddle or a product over 0.1 eV lower in 8 of 28 repeated cases (by up to 1.19 eV), and to another sort of outcome in 3. On bare oxides alone, it found a lower one in 4 of 7. "], "members": [{"member": "0", "note": "F* + TiCl₄ → Cl* + TiFCl₃.", "r²SCAN+rVV10": -0.51, "HSE06-D3(BJ)": -0.57, "rev-vdW-DF2": -0.54, "RPBE": -0.46, "ωB97M-V": -0.6}, {"member": "1", "note": "F* + TiCl₄ → Cl* + TiFCl₃. The surface after is in the lowest form that was found with the ligand on that atom, and not the path's own. In that form, 1 Cl lies under the surface, and no way there was calculated. So that state's energy isn't that of binding on top. Its own record lists a doubt.", "r²SCAN+rVV10": 0.28, "rev-vdW-DF2": 0.11, "RPBE": 0.16, "HSE06-D3(BJ)": 0.11, "ωB97M-V": 0.15}, {"member": "2", "note": "F* + TiCl₄ → Cl* + TiFCl₃. Its starting surface may be metastable. The surfaces before and after are each in the lowest form that was found with the ligand on that atom, and not the path's own. In that form, 1 Cl lies under the surface, and no way there was calculated. So that state's energy isn't that of binding on top. Its own record lists a doubt.", "r²SCAN+rVV10": 0.24, "rev-vdW-DF2": 0.14, "RPBE": 0.2, "HSE06-D3(BJ)": 0.17, "ωB97M-V": 0.24}], "agreement": {"margin": 0.03, "all methods but RPBE": {"on_each_member's_sign": {"agree": 3, "disagree": 0}, "on_each_pair's_order": {"agree": 2, "disagree": 1}}, "all methods": {"on_each_member's_sign": {"agree": 3, "disagree": 0}, "on_each_pair's_order": {"agree": 2, "disagree": 1}}, "HSE06-D3(BJ) against r²SCAN+rVV10": {"on_each_member's_sign": {"agree": 3, "disagree": 0}, "on_each_pair's_order": {"agree": 2, "disagree": 1}, "mean_difference": -0.1, "mean_absolute_difference_as_percent_of_the_mean_size": 29.1, "mean_absolute_difference_in_changes_between_members_as_percent_of_their_mean_size": 13.9}, "rev-vdW-DF2 against r²SCAN+rVV10": {"on_each_member's_sign": {"agree": 3, "disagree": 0}, "on_each_pair's_order": {"agree": 2, "disagree": 0, "too_close_to_tell": 1}, "mean_difference": -0.1, "mean_absolute_difference_as_percent_of_the_mean_size": 29.1, "mean_absolute_difference_in_changes_between_members_as_percent_of_their_mean_size": 17.7}, "ωB97M-V against r²SCAN+rVV10": {"on_each_member's_sign": {"agree": 3, "disagree": 0}, "on_each_pair's_order": {"agree": 2, "disagree": 1}, "mean_difference": -0.0733, "mean_absolute_difference_as_percent_of_the_mean_size": 21.4, "mean_absolute_difference_in_changes_between_members_as_percent_of_their_mean_size": 16.5}, "RPBE against r²SCAN+rVV10": {"on_each_member's_sign": {"agree": 3, "disagree": 0}, "on_each_pair's_order": {"agree": 2, "disagree": 1}, "mean_difference": -0.0367, "mean_absolute_difference_as_percent_of_the_mean_size": 20.4, "mean_absolute_difference_in_changes_between_members_as_percent_of_their_mean_size": 21.5}}}]}